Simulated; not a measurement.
{"formula": "Sc6FeTe2", "space_group": "P-62m", "property": "electron–phonon coupling and superconductivity", "method": {"name": "An attempt at harmonic phonons and their coupling to the electrons by linear response in r²SCAN, without spin–orbit coupling", "program": "dft", "known_error": "In our tests, several metals that have been made had an imaginary phonon in PBEsol, and of the 48 that didn't, three had one in r²SCAN."}, "notes": ["The run wasn't on the structure given, but on the one to which it relaxes again in r²SCAN without moments.", "The remaining notes are on the crystal's structure and ground state.", "r²SCAN can give a metal moments that are too large, or that the real one lacks, and can choose the wrong order."], "values": {"electron_phonon_coupling_lambda": null, "superconducting_temperature_K": null}, "structure": {"cell": {"a": 7.711, "c": 3.852}, "sites": [["Sc", "3f", 0.3905, 0, 0], ["Sc", "3g", 0.7645, 0, 0.5], ["Fe", "1a", 0, 0, 0], ["Te", "2d", "1/3", "2/3", 0.5]], "relaxed_in": "r²SCAN", "starting_structure": "a calculated one from the Materials Project"}, "measured": ["The measured superconducting critical temperature is 4.7 K, by resistivity, magnetisation and heat capacity, on a polycrystal (Shinoda et al., arXiv:2304.01444, 2023).", "The measured Sommerfeld coefficient is 73 mJ/K² per mole of formula units, from 1.9 to 3.5 K, from the heat capacity, on a polycrystal (Shinoda et al., arXiv:2304.01444, 2023).", "A measured coefficient includes the enhancement of the electrons' mass by phonons and by spin fluctuations."], "ground_state": {"method": "r²SCAN", "program": "dft", "energy_above_hull_meV_per_atom": 0, "magnetic_order": "ferromagnetic"}, "notes_on_the_results": {"notes": ["No value is given. The ground state has moments, which a run in PBEsol didn't keep, and this calculation is of the crystal without them.", "In r²SCAN it has an imaginary harmonic phonon, of 9.1i meV at Γ. The crystal may distort, or be held by its atoms' own motion, or the functional may be wrong. Over the two modes of that frequency, Fe has 73% of the atoms' mean square displacement and Sc 26%. That displacement is 100% in the plane of a and b. Of the mean square motion between Fe and its nearest neighbours (Sc), 15% is along the bonds and the rest across them. The run stops at the first phonon past about 2.5i meV, so any that it hadn't reached may be more strongly imaginary."]}, "run_times": {"this_property": ["r²SCAN single point, 2 runs (9 atoms): 11 s (54 k-points) and 29 s (637 k-points) on 4 vCPUs (AMD EPYC).", "r²SCAN relaxation (9 atoms, 250 k-points, 6 steps): 40 s on 4 vCPUs (AMD EPYC).", "r²SCAN DFPT electron–phonon coupling with its ground state, Boltzmann resistivity and Eliashberg equations, stopped early after an imaginary phonon (9 atoms, 324 k-points, 12-point q-mesh): 12 min on 60 vCPUs (Intel Xeon).", "Together these used 12 vCPU-hours."]}}